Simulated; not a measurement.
{"formula": "MnZn", "space_group": "Pm-3m", "property": "surface energy and work function", "of": {"face": "(1 1 1)", "termination": "half a plane of Zn, with Mn at 0.88 Å beneath it as cut"}, "method": {"name": "r²SCAN on a slab", "program": "dft", "known_error": "In our r²SCAN tests on four faces of Fe and Ni, work functions were 0.25 to 1.0 eV too low, and Fe's mean surface energy matched measurement; other magnets' are untested."}, "notes": ["The slab was started in the crystal's magnetic order, and no other was tried at the face.", "The surface stress is rough: in our test on one face of a metal, it went from 0.8 to 1.9 N/m with the mesh and the thickness.", "The moments are sizes, for each element's outermost atoms, however deep those lie. Each is within a sphere whose radius is about 0.4 of its atom's shortest bond, so a change in that bond at the face changes the value by that alone.", "The cut leaves half of one plane on each side, and a face that ends in a whole plane can have very different values.", "The cut breaks 37.4 Mn–Zn (2.64 Å), 18.7 Mn–Mn (3.04 Å) and 18.7 Zn–Zn (3.04 Å) bonds per nm², for the two new faces together.", "The slab is bare and stoichiometric. A learned potential (PET-OMat) chose its cut and starting positions, from which r²SCAN relaxed it. A reconstruction may have been missed, and no other thickness was tried.", "The remaining notes are on the crystal's structure and ground state.", "r²SCAN can give a metal moments that are too large, or that the real one lacks, and can choose the wrong order.", "r²SCAN's large moments on Mn made several metals' volumes over 5% too large in our tests."], "values": {"surface_energy_J_per_m2": 1.69, "work_function_eV": 4.06, "tensile_surface_stress_averaged_over_directions_N_per_m": 0.5, "outer_atoms_move_out_from_slab_middle_A": {"Zn": -0.21}, "moment_within_spheres_of_topmost_atoms_μB": {"Mn": 4.03}, "their_moment_within_spheres_in_the_crystal_μB": {"Mn": 3.82}}, "structure": {"cell": {"a": 3.043}, "sites": [["Mn", "1a", 0, 0, 0], ["Zn", "1b", 0.5, 0.5, 0.5]], "relaxed_in": "r²SCAN", "starting_structure": "a measured one from the Crystallography Open Database", "slab": {"atoms": 24, "thickness_A": 10.5, "surface_cell": {"a": 4.3, "b": 7.46, "gamma": 90.0}}}, "ground_state": {"method": "r²SCAN", "program": "dft", "energy_above_hull_meV_per_atom": 0, "magnetic_order": "antiferromagnetic"}, "notes_on_the_results": {"notes": ["Another cut of this face gives 1.76 J/m², as the mean of its two sides.", "Another cut of this face gives 1.65 J/m²."]}, "run_times": {"this_property": ["The learned potential PET-OMat, first guess at the structure, which DFT may not use (4 atoms): 8 s on 4 vCPUs (AMD EPYC).", "The learned potential PET-OMat, screening and relaxations of candidate slabs, 3 runs (at most 96 atoms): from 24 s (1 face) to 87 s (7 faces) on 16 vCPUs (AMD EPYC), summing to 2.3 min.", "r²SCAN relaxation in a fixed cell, 2 runs (spin-polarised, cell with vacuum, 4 steps): 40 s (16 atoms, 81 k-points) and 55 s (20 atoms, 54 k-points) on 4 vCPUs (Intel Xeon).", "r²SCAN single point, 4 runs (spin-polarised): from 24 s (4 atoms, 3,718 k-points) to 83 s (20 atoms, 117 k-points, cell with vacuum) on 4 vCPUs (Intel Xeon 6975P-C), summing to 3.4 min.", "r²SCAN relaxation in a fixed cell, 3 runs (spin-polarised, cell with vacuum): from 14 s (12 atoms, 81 k-points, 4 steps) to 76 s (24 atoms, 45 k-points, 5 steps) on 16 vCPUs (AMD EPYC), summing to 2.3 min.", "r²SCAN single point, 4 runs (spin-polarised): from 17 s (12 atoms, 169 k-points, cell with vacuum) to 94 s (24 atoms, 104 k-points, cell with vacuum) on 16 vCPUs (AMD EPYC), summing to 3.4 min.", "r²SCAN single point (4 atoms, 3,211 k-points, spin-polarised): 29 s on 4 vCPUs (AMD EPYC).", "Together these used 2.5 vCPU-hours.", "These runs were for 5 cuts of its faces together."]}}